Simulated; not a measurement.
{"material": "NiSi on 6H-SiC(0001)", "family": "contacts to silicon carbide", "design": {"semiconductor": "6H-SiC", "face": "(0001)", "contact": "NiSi"}, "name": "NiSi on 6H-SiC(0001)", "semiconductor": "6H-SiC", "semiconductor_face": "(0001)", "contact": "NiSi", "contact_structure": "MnP type", "contact_space_group": "Pnma", "spin": "none, so any magnetic order is left out", "terminating_element": null, "segregated_element": null, "method": "Periodic cells of alternating semiconductor and contact, each with two interfaces and its own orientation of the contact, which takes the strain. The learned potential PET-MAD chose each cell's endings and arrangement. Our DFT code then relaxed all but the semiconductor's middle in r²SCAN (PAW, 480 eV). A barrier joins r²SCAN's Fermi level to the bulk's HSE06 band edges through the electrostatic potential in that middle, with spin–orbit coupling in the valence edge. It is the named face's, and the interface energy is the mean of that face's and the opposite one's. The interface energy is against the bulk semiconductor and the strained contact, whose strain energy is the learned potential's, at the chemical potentials given, which are in the middle of any range that is left free, and against the pure element for any added atoms. That with no reservoir has each cell at the potentials that favour it least, of those that the two crystals allow. A relaxation has settled once its forces are under 0.12 eV/Å and the next step promises under 0.03 eV, or once they are under 0.35 eV/Å and two steps have gained under 0.03 eV.", "check_against_measurements": {"summary": "This method failed its comparison with measurements on such contacts. Against 8 published barriers of cleanly laid or reacted contacts on bare 6H-SiC, it was 0.39 eV off (root mean square), and 0.18 eV too high on average. Seven more, on oxygen-covered 3C-SiC, were 0.71 eV too low. Over all 15, the difference between two contacts was 0.51 eV off, which is worse than the 0.41 eV of predicting none, and had the right sign in only 12 of 23 pairs that differ by 0.2 eV or more. Most compounds, and interface energies, are unchecked. The calculated gaps are 0.11 to 0.14 eV under the measured ones in Hara's thesis (Kyoto University). So these values are this method's, and aren't known to be a real contact's.", "properties": {}}, "notes": ["on this polar face the barrier is rough, as the potential's slope in the semiconductor's middle is followed in a straight line to the face", "every interface is clean and at 0 K; the search lets the outer 3 to 4 Å of each crystal mix, which for a reactive metal can take up most or all of the contact, as that may be only 11 Å thick", "the search is short and can miss the lowest arrangement, and the barriers have no image lowering or band bending", "the k-mesh is shifted to leave out the zone's centre, so states at a band's very edge aren't sampled; a negative barrier means that the Fermi level lies in the band, and its size is rough", "VASP supplied the band edges' small steps from the k-mesh to the true extrema, and the spin–orbit shift", "the search could add or remove outer atoms, so the element that meets the contact needn't be the one that usually ends this face"], "electron_barrier_eV": 1.11, "hole_barrier_eV": 1.8, "hse06_band_gap_eV": 2.91, "interface_energy_J_per_m2": 1.93, "interface_energy_with_no_reservoir_J_per_m2": 1.97, "values_are": "means over the cells", "cells_without_a_result": 0, "barrier_standard_error_eV": 0.2, "barrier_standard_error_is": "from these cells' scatter", "chemical_potentials_against_the_elements_eV": {"Si": -0.36, "C": -0.36, "Ni": -0.6}, "cells": [{"contact_face": "(011)", "contact_strains_percent": [4.4, -5.3], "area_angstrom2": 32.8, "formula": "C36Ni18Si54", "electron_barrier_eV": 0.91, "hole_barrier_eV": 2.0, "interface_energy_J_per_m2": 1.78, "rough_electron_barrier_at_the_opposite_face_eV": 1.14, "k_mesh": [6, 4, 1], "largest_force_eV_per_angstrom": 0.118, "relaxation_settled": true, "thickest_mixed_layer_angstrom": 0.0, "contact_atoms": 36, "contact_atoms_over_3.6_angstrom_from_the_semiconductors": 24, "structure_from_the_learned_potential": {"lattice_angstrom": [[0.0, 5.329, 0.0], [-6.153, 0.0, 0.0], [1.327, 1.51, 35.885]], "species": ["Si", "Si", "Ni", "Ni", "Ni", "Ni", "Si", "Si", "Si", "Si", "C", "C", "C", "C", "Si", "Si", "Si", "Si", "C", "C", "C", "C", "Si", "Si", "Si", "Si", "C", "C", "C", "C", "Si", "Si", "Si", "Si", "C", "C", "C", "C", "Si", "Si", "Si", "Si", "C", "C", "C", "C", "Si", "Si", "Si", "Si", "C", "C", "C", "C", "Si", "Si", "Si", "Si", "C", "C", "C", "C", "Si", "Si", "Si", "Si", "C", "C", "C", "C", "Si", "Si", "Si", "Si", "C", "C", "C", "C", "Si", "Si", "Si", "Si", "Ni", "Ni", "Si", "Si", "Ni", "Ni", "Ni", "Ni", "Si", "Si", "Si", "Si", "Ni", "Ni", "Ni", "Ni", "Si", "Si", "Si", "Si", "Ni", "Ni", "Ni", "Ni", "Si", "Si"], "cartesian_positions_angstrom": [[-1.49, 3.231, -14.756], [-4.545, 3.974, -14.618], [-3.339, 2.188, -13.826], [-0.238, 5.021, -13.772], [-5.814, 2.205, -13.647], [-2.764, 5.017, -13.569], [-4.57, 0.712, -12.464], [-1.492, 1.218, -12.414], [-0.388, 3.56, -12.108], [-2.749, 3.429, -12.082], [-4.606, 0.857, -10.485], [-1.529, 0.91, -10.456], [-6.152, 3.57, -10.307], [-3.097, 3.54, -10.286], [-6.139, 1.761, -9.793], [-3.08, 1.745, -9.774], [-4.62, 4.45, -9.744], [-1.547, 4.471, -9.73], [-6.146, 1.767, -7.896], [-3.08, 1.759, -7.884], [-4.618, 4.45, -7.862], [-1.542, 4.457, -7.854], [-1.538, 2.661, -7.252], [-4.615, 2.662, -7.244], [-6.153, 0.004, -7.225], [-3.082, -0.0, -7.218], [-3.079, 5.329, -5.335], [-4.616, 2.664, -5.351], [-0.001, 0.002, -5.34], [-1.538, 2.662, -5.356], [-4.617, 4.44, -4.716], [-0.0, 1.777, -4.718], [-1.539, 4.439, -4.718], [-3.077, 1.777, -4.718], [-4.615, 4.441, -2.831], [0.0, 1.776, -2.831], [-1.538, 4.441, -2.831], [-3.077, 1.776, -2.831], [0.0, 3.553, -2.204], [-1.538, 0.888, -2.204], [-3.077, 3.553, -2.204], [-4.615, 0.888, -2.204], [0.0, 3.553, -0.317], [-1.538, 0.888, -0.317], [-3.077, 3.553, -0.317], [-4.615, 0.888, -0.317], [-3.077, 5.329, 0.314], [-4.615, 2.664, 0.314], [0.0, 0.0, 0.314], [-1.538, 2.664, 0.314], [-3.077, 5.329, 2.206], [-4.615, 2.664, 2.206], [0.0, 0.0, 2.206], [-1.538, 2.664, 2.206], [0.0, 3.553, 2.831], [-1.538, 0.888, 2.831], [-3.077, 3.553, 2.831], [-4.615, 0.888, 2.831], [0.001, 3.552, 4.72], [-1.538, 0.889, 4.728], [-3.077, 3.553, 4.721], [-4.615, 0.888, 4.727], [-4.615, 4.437, 5.344], [0.001, 1.78, 5.347], [-1.538, 4.437, 5.342], [-3.078, 1.78, 5.348], [-1.536, 4.434, 7.236], [-4.616, 4.436, 7.24], [-6.153, 1.783, 7.246], [-3.079, 1.785, 7.249], [-3.074, 5.331, 7.842], [-6.154, 5.334, 7.849], [-1.537, 2.66, 7.876], [-4.619, 2.666, 7.884], [-3.068, 0.01, 9.722], [-0.003, 0.016, 9.732], [-1.538, 2.668, 9.795], [-4.628, 2.688, 9.828], [-1.536, 4.468, 10.35], [-4.61, 4.494, 10.376], [-3.084, 1.753, 10.403], [-0.006, 1.744, 10.457], [-1.595, 2.543, 11.988], [-4.569, 2.215, 12.084], [-4.583, 5.307, 12.575], [-1.502, 4.741, 12.691], [-0.24, 1.099, 13.446], [-3.349, 3.733, 13.578], [-2.769, 1.01, 13.726], [-5.842, 3.83, 13.834], [-1.529, 2.74, 14.51], [-4.613, 2.058, 14.552], [-6.121, 0.148, 15.475], [-3.043, 4.767, 15.502], [-4.891, 3.725, 16.273], [-1.844, 1.162, 16.271], [-4.323, 1.08, 16.632], [-1.232, 3.797, 16.575], [-3.094, 2.824, 17.459], [-6.195, 2.055, 17.417], [-4.683, 4.724, 18.321], [-1.636, 0.145, 18.313], [-0.424, 3.737, 19.058], [-3.494, 1.126, 19.138], [-5.984, 1.051, 19.492], [-2.906, 3.827, 19.542], [-4.8, 2.791, 20.225], [-1.696, 2.084, 20.254]]}, "structure_relaxed_in_r2scan": {"lattice_angstrom": [[0.0, 5.329, 0.0], [-6.153, 0.0, 0.0], [1.285, 1.51, 35.931]], "species": ["Si", "Si", "Ni", "Ni", "Ni", "Ni", "Si", "Si", "Si", "Si", "C", "C", "C", "C", "Si", "Si", "Si", "Si", "C", "C", "C", "C", "Si", "Si", "Si", "Si", "C", "C", "C", "C", "Si", "Si", "Si", "Si", "C", "C", "C", "C", "Si", "Si", "Si", "Si", "C", "C", "C", "C", "Si", "Si", "Si", "Si", "C", "C", "C", "C", "Si", "Si", "Si", "Si", "C", "C", "C", "C", "Si", "Si", "Si", "Si", "C", "C", "C", "C", "Si", "Si", "Si", "Si", "C", "C", "C", "C", "Si", "Si", "Si", "Si", "Ni", "Ni", "Si", "Si", "Ni", "Ni", "Ni", "Ni", "Si", "Si", "Si", "Si", "Ni", "Ni", "Ni", "Ni", "Si", "Si", "Si", "Si", "Ni", "Ni", "Ni", "Ni", "Si", "Si"], "cartesian_positions_angstrom": [[-1.488, 3.232, -14.772], [-4.547, 3.93, -14.671], [-3.322, 2.186, -13.823], [-0.21, 4.991, -13.815], [-5.825, 2.183, -13.638], [-2.807, 5.008, -13.582], [-4.571, 0.72, -12.437], [-1.51, 1.216, -12.422], [-0.391, 3.55, -12.105], [-2.738, 3.459, -12.078], [-4.608, 0.866, -10.477], [-1.531, 0.907, -10.461], [-6.15, 3.57, -10.302], [-3.096, 3.541, -10.28], [-6.141, 1.761, -9.796], [-3.08, 1.748, -9.775], [-4.619, 4.455, -9.75], [-1.544, 4.472, -9.733], [-6.149, 1.769, -7.89], [-3.08, 1.76, -7.877], [-4.618, 4.451, -7.859], [-1.542, 4.46, -7.851], [-1.538, 2.664, -7.259], [-4.615, 2.666, -7.253], [-6.152, 0.007, -7.23], [-3.083, 0.002, -7.224], [-3.078, 5.332, -5.334], [-4.616, 2.668, -5.351], [-0.001, 0.005, -5.337], [-1.538, 2.667, -5.354], [-4.617, 4.442, -4.72], [-0.0, 1.78, -4.723], [-1.539, 4.442, -4.722], [-3.078, 1.779, -4.723], [-4.615, 4.441, -2.831], [0.0, 1.776, -2.831], [-1.538, 4.441, -2.831], [-3.077, 1.776, -2.831], [0.0, 3.553, -2.204], [-1.538, 0.888, -2.204], [-3.077, 3.553, -2.204], [-4.615, 0.888, -2.204], [0.0, 3.553, -0.317], [-1.538, 0.888, -0.317], [-3.077, 3.553, -0.317], [-4.615, 0.888, -0.317], [-3.077, 5.329, 0.314], [-4.615, 2.664, 0.314], [0.0, 0.0, 0.314], [-1.538, 2.664, 0.314], [-3.077, 5.329, 2.206], [-4.615, 2.664, 2.206], [0.0, 0.0, 2.206], [-1.538, 2.664, 2.206], [0.0, 3.553, 2.831], [-1.538, 0.888, 2.831], [-3.077, 3.553, 2.831], [-4.615, 0.888, 2.831], [-0.001, 3.555, 4.714], [-1.54, 0.891, 4.723], [-3.078, 3.554, 4.715], [-4.617, 0.89, 4.721], [-4.616, 4.441, 5.345], [-0.0, 1.784, 5.348], [-1.539, 4.44, 5.342], [-3.08, 1.784, 5.35], [-1.538, 4.439, 7.223], [-4.618, 4.443, 7.234], [-6.155, 1.788, 7.237], [-3.082, 1.789, 7.24], [-3.073, 5.336, 7.848], [-6.16, 5.341, 7.854], [-1.54, 2.668, 7.876], [-4.623, 2.672, 7.888], [-3.066, 0.022, 9.717], [-0.011, 0.027, 9.725], [-1.542, 2.685, 9.776], [-4.63, 2.707, 9.81], [-1.538, 4.479, 10.371], [-4.614, 4.516, 10.367], [-3.088, 1.769, 10.401], [-0.012, 1.761, 10.456], [-1.605, 2.502, 11.996], [-4.566, 2.187, 12.097], [-4.59, 5.296, 12.584], [-1.514, 4.732, 12.707], [-0.245, 1.075, 13.463], [-3.355, 3.736, 13.596], [-2.788, 1.003, 13.753], [-5.848, 3.836, 13.852], [-1.528, 2.731, 14.5], [-4.632, 2.053, 14.55], [-6.113, 0.143, 15.5], [-3.032, 4.759, 15.52], [-4.884, 3.718, 16.292], [-1.834, 1.157, 16.293], [-4.315, 1.065, 16.642], [-1.225, 3.797, 16.59], [-3.084, 2.816, 17.449], [-6.182, 2.054, 17.42], [-4.665, 4.724, 18.347], [-1.61, 0.129, 18.343], [-0.399, 3.717, 19.07], [-3.468, 1.14, 19.128], [-5.957, 1.044, 19.5], [-2.886, 3.813, 19.54], [-4.786, 2.788, 20.258], [-1.679, 2.073, 20.29]]}}, {"contact_face": "(110)", "contact_strains_percent": [0.8, -4.3], "area_angstrom2": 32.8, "formula": "C36Ni19Si56", "electron_barrier_eV": 1.31, "hole_barrier_eV": 1.6, "interface_energy_J_per_m2": 2.07, "rough_electron_barrier_at_the_opposite_face_eV": 1.74, "k_mesh": [6, 4, 1], "largest_force_eV_per_angstrom": 0.109, "relaxation_settled": true, "thickest_mixed_layer_angstrom": 0.0, "contact_atoms": 39, "contact_atoms_over_3.6_angstrom_from_the_semiconductors": 27, "structure_from_the_learned_potential": {"lattice_angstrom": [[0.0, 5.329, 0.0], [-6.153, 0.0, 0.0], [0.462, -1.745, 37.283]], "species": ["Si", "Si", "Ni", "Ni", "Si", "Ni", "Ni", "Si", "Si", "Si", "C", "C", "C", "C", "Si", "Si", "Si", "Si", "C", "C", "C", "C", "Si", "Si", "Si", "Si", "C", "C", "C", "C", "Si", "Si", "Si", "Si", "C", "C", "C", "C", "Si", "Si", "Si", "Si", "C", "C", "C", "C", "Si", "Si", "Si", "Si", "C", "C", "C", "C", "Si", "Si", "Si", "Si", "C", "C", "C", "C", "Si", "Si", "Si", "Si", "C", "C", "C", "C", "Si", "Si", "Si", "Si", "C", "C", "C", "C", "Si", "Si", "Si", "Si", "Ni", "Si", "Si", "Ni", "Si", "Ni", "Si", "Ni", "Ni", "Si", "Si", "Ni", "Ni", "Si", "Si", "Ni", "Ni", "Si", "Si", "Ni", "Ni", "Si", "Si", "Ni", "Ni", "Si", "Si", "Ni", "Ni"], "cartesian_positions_angstrom": [[-5.828, 1.144, -15.148], [-3.452, 2.1, -14.562], [-4.201, 5.138, -14.132], [-1.083, 2.563, -13.874], [-2.171, 4.552, -13.493], [-0.214, 0.137, -13.258], [-3.351, 3.004, -12.461], [-5.697, 3.471, -12.311], [-4.543, 1.09, -12.2], [-1.772, 1.262, -12.125], [-6.127, 3.548, -10.431], [-3.089, 3.528, -10.44], [-4.614, 0.875, -10.332], [-1.555, 0.922, -10.316], [-1.553, 4.419, -9.856], [-4.586, 4.418, -9.778], [-6.149, 1.786, -9.742], [-3.096, 1.811, -9.711], [-1.537, 4.435, -7.916], [-4.614, 4.434, -7.875], [-6.152, 1.782, -7.86], [-3.084, 1.779, -7.836], [-0.004, 5.322, -7.255], [-3.072, 5.32, -7.248], [-1.54, 2.672, -7.239], [-4.618, 2.668, -7.222], [-3.075, 5.324, -5.347], [-4.618, 2.664, -5.333], [-0.003, -0.002, -5.351], [-1.539, 2.668, -5.344], [-4.616, 4.441, -4.722], [-0.003, 1.775, -4.721], [-1.538, 4.441, -4.72], [-3.076, 1.775, -4.723], [-4.615, 4.441, -2.831], [0.0, 1.776, -2.831], [-1.538, 4.441, -2.831], [-3.077, 1.776, -2.831], [0.0, 3.553, -2.204], [-1.538, 0.888, -2.204], [-3.077, 3.553, -2.204], [-4.615, 0.888, -2.204], [0.0, 3.553, -0.317], [-1.538, 0.888, -0.317], [-3.077, 3.553, -0.317], [-4.615, 0.888, -0.317], [-3.077, 5.329, 0.314], [-4.615, 2.664, 0.314], [0.0, 0.0, 0.314], [-1.538, 2.664, 0.314], [-3.077, 5.329, 2.206], [-4.615, 2.664, 2.206], [0.0, 0.0, 2.206], [-1.538, 2.664, 2.206], [0.0, 3.553, 2.831], [-1.538, 0.888, 2.831], [-3.077, 3.553, 2.831], [-4.615, 0.888, 2.831], [0.002, 3.554, 4.726], [-1.539, 0.889, 4.719], [-3.077, 3.553, 4.727], [-4.615, 0.887, 4.721], [-4.614, 4.444, 5.353], [0.0, 1.773, 5.343], [-1.538, 4.445, 5.344], [-3.078, 1.774, 5.346], [-6.155, 1.766, 7.234], [-1.537, 4.45, 7.236], [-3.077, 1.774, 7.241], [-4.614, 4.446, 7.255], [-1.533, 2.676, 7.842], [-4.623, 2.662, 7.848], [-3.068, 5.326, 7.879], [-0.006, 5.324, 7.888], [-1.52, 2.688, 9.709], [-4.637, 2.661, 9.738], [-0.008, 5.319, 9.823], [-3.055, 0.012, 9.817], [-3.068, 1.82, 10.317], [-4.619, 4.424, 10.382], [-0.016, 1.78, 10.375], [-1.526, 4.406, 10.515], [-3.321, 4.788, 12.153], [-2.749, 2.536, 12.488], [-0.275, 2.032, 12.701], [-1.176, 4.096, 13.081], [-5.135, 4.462, 13.433], [-4.342, 1.363, 13.472], [-2.469, 0.318, 14.144], [-3.314, 3.449, 14.578], [-0.279, 0.745, 14.627], [-1.007, 2.996, 15.122], [-4.72, 1.964, 15.6], [-5.369, 4.14, 16.002], [-2.372, 1.47, 16.106], [-3.086, 4.602, 16.542], [-0.62, 0.287, 16.969], [-1.327, 3.45, 17.471], [-4.482, 0.778, 17.517], [-5.194, 2.969, 17.974], [-2.743, 1.96, 18.422], [-3.438, 4.132, 18.889], [-0.461, 1.471, 18.932], [-1.177, 4.627, 19.45], [-4.866, 0.291, 19.798], [-5.596, 3.444, 20.288], [-2.57, 0.785, 20.39], [-3.265, 2.982, 20.863], [-0.837, 1.938, 21.326], [-1.534, 4.123, 21.85], [-4.741, 1.502, 21.713]]}, "structure_relaxed_in_r2scan": {"lattice_angstrom": [[0.0, 5.329, 0.0], [-6.153, 0.0, 0.0], [0.258, -1.778, 37.304]], "species": ["Si", "Si", "Ni", "Ni", "Si", "Ni", "Ni", "Si", "Si", "Si", "C", "C", "C", "C", "Si", "Si", "Si", "Si", "C", "C", "C", "C", "Si", "Si", "Si", "Si", "C", "C", "C", "C", "Si", "Si", "Si", "Si", "C", "C", "C", "C", "Si", "Si", "Si", "Si", "C", "C", "C", "C", "Si", "Si", "Si", "Si", "C", "C", "C", "C", "Si", "Si", "Si", "Si", "C", "C", "C", "C", "Si", "Si", "Si", "Si", "C", "C", "C", "C", "Si", "Si", "Si", "Si", "C", "C", "C", "C", "Si", "Si", "Si", "Si", "Ni", "Si", "Si", "Ni", "Si", "Ni", "Si", "Ni", "Ni", "Si", "Si", "Ni", "Ni", "Si", "Si", "Ni", "Ni", "Si", "Si", "Ni", "Ni", "Si", "Si", "Ni", "Ni", "Si", "Si", "Ni", "Ni"], "cartesian_positions_angstrom": [[-5.757, 1.075, -15.117], [-3.405, 2.023, -14.556], [-4.163, 5.095, -14.036], [-1.05, 2.477, -13.91], [-2.07, 4.478, -13.496], [-0.202, 0.209, -13.191], [-3.35, 2.998, -12.481], [-5.716, 3.496, -12.337], [-4.54, 1.117, -12.173], [-1.808, 1.261, -12.11], [-6.123, 3.543, -10.449], [-3.08, 3.524, -10.427], [-4.61, 0.877, -10.328], [-1.566, 0.92, -10.317], [-1.548, 4.416, -9.85], [-4.585, 4.415, -9.783], [-6.152, 1.789, -9.743], [-3.094, 1.817, -9.697], [-1.532, 4.433, -7.916], [-4.612, 4.436, -7.879], [-6.15, 1.783, -7.864], [-3.084, 1.779, -7.83], [-0.002, 5.325, -7.258], [-3.068, 5.32, -7.25], [-1.539, 2.672, -7.239], [-4.617, 2.672, -7.223], [-3.072, 5.326, -5.349], [-4.618, 2.67, -5.336], [-0.001, 0.002, -5.354], [-1.536, 2.668, -5.344], [-4.615, 4.445, -4.722], [-0.0, 1.777, -4.721], [-1.536, 4.441, -4.721], [-3.076, 1.777, -4.724], [-4.615, 4.441, -2.831], [0.0, 1.776, -2.831], [-1.538, 4.441, -2.831], [-3.077, 1.776, -2.831], [0.0, 3.553, -2.204], [-1.538, 0.888, -2.204], [-3.077, 3.553, -2.204], [-4.615, 0.888, -2.204], [0.0, 3.553, -0.317], [-1.538, 0.888, -0.317], [-3.077, 3.553, -0.317], [-4.615, 0.888, -0.317], [-3.077, 5.329, 0.314], [-4.615, 2.664, 0.314], [0.0, 0.0, 0.314], [-1.538, 2.664, 0.314], [-3.077, 5.329, 2.206], [-4.615, 2.664, 2.206], [0.0, 0.0, 2.206], [-1.538, 2.664, 2.206], [0.0, 3.553, 2.831], [-1.538, 0.888, 2.831], [-3.077, 3.553, 2.831], [-4.615, 0.888, 2.831], [0.001, 3.548, 4.724], [-1.54, 0.889, 4.718], [-3.077, 3.558, 4.722], [-4.615, 0.885, 4.72], [-4.618, 4.442, 5.352], [-0.0, 1.769, 5.347], [-1.534, 4.445, 5.342], [-3.079, 1.78, 5.341], [-6.157, 1.768, 7.238], [-1.528, 4.447, 7.228], [-3.077, 1.781, 7.23], [-4.619, 4.446, 7.249], [-1.533, 2.679, 7.851], [-4.625, 2.666, 7.857], [-3.064, 5.329, 7.852], [-0.005, 5.324, 7.903], [-1.52, 2.694, 9.723], [-4.634, 2.668, 9.751], [0.002, 5.314, 9.848], [-3.046, 0.02, 9.742], [-3.061, 1.804, 10.293], [-4.574, 4.445, 10.42], [-0.016, 1.777, 10.384], [-1.558, 4.421, 10.52], [-3.467, 4.537, 12.363], [-2.813, 2.349, 12.522], [-0.312, 1.965, 12.749], [-1.278, 3.975, 13.138], [-5.272, 4.327, 13.556], [-4.414, 1.228, 13.536], [-2.521, 0.225, 14.205], [-3.37, 3.349, 14.662], [-0.345, 0.676, 14.694], [-1.07, 2.905, 15.188], [-4.776, 1.88, 15.662], [-5.431, 4.052, 16.069], [-2.436, 1.38, 16.184], [-3.156, 4.522, 16.61], [-0.698, 0.187, 17.029], [-1.405, 3.361, 17.538], [-4.556, 0.69, 17.592], [-5.267, 2.873, 18.036], [-2.825, 1.888, 18.49], [-3.534, 4.045, 18.968], [-0.549, 1.387, 18.989], [-1.279, 4.555, 19.499], [-4.975, 0.187, 19.855], [-5.696, 3.351, 20.321], [-2.676, 0.706, 20.445], [-3.386, 2.884, 20.964], [-0.96, 1.892, 21.382], [-1.656, 4.063, 21.872], [-4.875, 1.399, 21.74]]}}], "notes_on_the_results": {"notes": ["the search could add or remove atoms at the chemical potentials given, as if from a reservoir, and the interface energy includes what that gained; had the two crystals been their only source, with pure elements left over, the same cells would give 1.97 J/m², or less if those elements reacted in turn"]}, "run_times": ["structure search with the learned potential PET-MAD, 2 runs (108 to 111 atoms): 629 to 973 s each on 16 vCPUs (AMD EPYC).", "r²SCAN relaxation in our DFT code, 2 runs (108 to 111 atoms): 103 to 272 s each on 16 vCPUs (Intel Xeon).", "r²SCAN single point in our DFT code (108 atoms): 221 s on 16 vCPUs (AMD EPYC).", "r²SCAN single point in our DFT code (111 atoms): 66 s on 16 vCPUs (AMD EPYC)."]}